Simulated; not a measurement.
{"formula": "Na3BiO4", "space_group": "P2/c", "property": "phonon spectrum", "method": {"name": "harmonic phonons by finite displacements in r²SCAN", "program": "The DFT code for the forces and phonopy 4.13 for the interpolation, with our own scripts for the force constants and sums", "known_error": "In our tests of r²SCAN on insulators without moments, the highest optical frequency at Γ, without any longitudinal shift, was typically 1.3% from the measured one (91 crystals) and the entropy at 298 K 1.2% (62), with nine in ten within about 6 and 4%, but one soft polar mode was 30% too low."}, "notes": ["The force constants are from frozen waves at 8 distinct wavevectors, on a superlattice that is at least 11 Å across.", "The LO–TO splitting is from Born charges and ε∞ found by perturbation theory with r²SCAN.", "The optical frequencies at Γ are without the shift of the longitudinal modes.", "The sums over the modes are given whether or not the crystal survives to each temperature, and leave out anharmonicity and thermal expansion.", "An instability between the calculated wavevectors could be missed, as could a weak one to a uniform strain.", "The Debye temperature is that of a Debye spectrum with the same mean frequency, and can lie far from the usual one, which rests on the sound waves.", "The dispersion's lines are in the reciprocal axes of the conventional cell, and run from Γ up to the wave that doubles the primitive cell. A point with * is interpolated, which is least sure for the lowest branches, and can make a real mode imaginary. At ζ = 0 the longitudinal modes have their shift for that direction.", "Wavevectors q are in the reciprocal axes of the conventional cell.", "The vibrations are calculated without spin–orbit coupling, which can shift them with such heavy atoms.", "The remaining notes are on the crystal's structure and ground state.", "The gap in r²SCAN is typically 20 to 30% too narrow, by our tests."], "caution": "The crystal's structure or ground state is in some doubt; see the notes after the results.", "values": {"has_imaginary_modes": false, "highest_frequency_cm-1": 592, "optical_frequencies_at_gamma_cm-1": [89, 100, 124, 126, 134, 135, 138, 153, 169, 170, 186, 204, 209, 209, 213, 225, 245, 257, 259, 259, 263, 273, 276, 278, 280, 306, 327, 332, 333, 344, 349, 359, 384, 391, 401, 413, 422, 427, 467, 481, 482, 524, 526, 561, 583], "highest_longitudinal_frequency_at_gamma_cm-1": 592, "frequencies_at_zone_boundary_cm-1": {"q = (0, 1/2, 0)": [52, 58, 68, 88, 109, 115, 118, 134, 136, 145, 150, 162, 179, 189, 195, 203, 205, 229, 230, 246, 252, 253, 264, 270, 276, 279, 279, 281, 310, 321, 335, 338, 341, 357, 377, 388, 398, 408, 411, 426, 434, 483, 484, 523, 525, 526, 585, 591], "q = (1/2, 0, 0)": [56, 58, 96, 97, 97, 110, 128, 132, 142, 155, 161, 166, 169, 183, 183, 195, 211, 215, 233, 241, 244, 255, 262, 270, 270, 284, 294, 305, 309, 317, 322, 329, 338, 344, 373, 383, 398, 407, 418, 424, 470, 473, 476, 484, 527, 560, 574, 589], "q = (1/2, 1/2, 0)": [68, 88, 90, 97, 112, 113, 127, 135, 142, 152, 153, 160, 161, 187, 190, 200, 210, 223, 224, 227, 241, 253, 261, 270, 279, 284, 299, 302, 307, 308, 321, 332, 339, 356, 368, 391, 400, 410, 425, 429, 473, 474, 483, 485, 525, 554, 582, 588], "q = (0, 0, 1/2)": [72, 72, 90, 90, 114, 114, 134, 134, 140, 140, 152, 152, 172, 172, 198, 198, 210, 210, 235, 235, 256, 256, 266, 266, 275, 275, 301, 301, 309, 309, 324, 324, 352, 352, 397, 397, 411, 411, 416, 416, 459, 459, 485, 485, 560, 560, 569, 569], "q = (1/2, 1/2, 1/2)": [77, 77, 87, 87, 118, 118, 127, 127, 142, 142, 160, 160, 178, 178, 190, 190, 209, 209, 225, 225, 243, 243, 265, 265, 278, 278, 283, 283, 324, 324, 332, 332, 358, 358, 372, 372, 413, 413, 438, 438, 458, 458, 504, 504, 527, 527, 577, 577], "q = (0, 1/2, 1/2)": [78, 78, 94, 94, 114, 114, 138, 138, 145, 145, 155, 155, 180, 180, 186, 186, 216, 216, 233, 233, 246, 246, 264, 264, 273, 273, 302, 302, 307, 307, 327, 327, 370, 370, 383, 383, 406, 406, 424, 424, 462, 462, 488, 488, 559, 559, 571, 571], "q = (1/2, 0, 1/2)": [82, 82, 86, 86, 113, 113, 123, 123, 136, 136, 153, 153, 169, 169, 188, 188, 209, 209, 233, 233, 256, 256, 260, 260, 272, 272, 289, 289, 332, 332, 334, 334, 344, 344, 392, 392, 404, 404, 428, 428, 463, 463, 504, 504, 527, 527, 574, 574]}, "dispersion_cm-1": {"(ζ, 0, 0)": {"ζ = 0": [0, 0, 0, 89, 103, 124, 134, 135, 138, 145, 153, 169, 172, 186, 205, 209, 209, 214, 225, 245, 257, 259, 260, 263, 273, 278, 280, 281, 307, 327, 333, 344, 349, 358, 359, 384, 392, 401, 422, 427, 448, 467, 481, 482, 526, 561, 583, 583], "ζ = 1/4*": [36, 40, 68, 96, 101, 116, 131, 134, 142, 148, 153, 171, 172, 181, 192, 201, 209, 218, 229, 240, 256, 256, 270, 270, 272, 275, 278, 294, 313, 323, 326, 336, 342, 347, 372, 380, 396, 404, 422, 427, 456, 467, 479, 485, 527, 561, 577, 588], "ζ = 1/2": [56, 58, 96, 97, 97, 110, 128, 132, 142, 155, 161, 166, 169, 183, 183, 195, 211, 215, 233, 241, 244, 255, 262, 270, 270, 284, 294, 305, 309, 317, 322, 329, 338, 344, 373, 383, 398, 407, 418, 424, 470, 473, 476, 484, 527, 560, 574, 589]}, "(0, ζ, 0)": {"ζ = 0": [0, 0, 0, 89, 100, 125, 134, 135, 138, 142, 153, 169, 170, 186, 204, 209, 213, 215, 225, 245, 259, 259, 263, 263, 273, 276, 278, 281, 306, 327, 332, 333, 349, 359, 378, 391, 401, 403, 413, 422, 430, 481, 482, 523, 524, 526, 583, 592], "ζ = 1/4*": [30, 38, 58, 82, 104, 121, 133, 134, 139, 139, 153, 158, 180, 185, 203, 203, 210, 221, 228, 247, 253, 261, 262, 266, 276, 276, 277, 282, 308, 323, 334, 337, 344, 358, 378, 395, 395, 404, 412, 426, 431, 482, 483, 523, 524, 526, 584, 592], "ζ = 1/2": [52, 58, 68, 88, 109, 115, 118, 134, 136, 145, 150, 162, 179, 189, 195, 203, 205, 229, 230, 246, 252, 253, 264, 270, 276, 279, 279, 281, 310, 321, 335, 338, 341, 357, 377, 388, 398, 408, 411, 426, 434, 483, 484, 523, 525, 526, 585, 591]}, "(0, 0, ζ)": {"ζ = 0": [0, 0, 0, 89, 106, 124, 126, 134, 135, 138, 153, 169, 172, 186, 204, 209, 209, 225, 230, 245, 257, 259, 263, 264, 273, 276, 278, 280, 326, 327, 333, 344, 349, 359, 384, 391, 401, 405, 422, 427, 450, 467, 481, 482, 526, 561, 574, 583], "ζ = 1/4*": [43, 45, 75, 91, 115, 118, 122, 128, 134, 140, 151, 163, 172, 182, 199, 199, 208, 227, 232, 242, 257, 262, 266, 269, 269, 272, 286, 286, 318, 320, 329, 335, 351, 355, 388, 396, 406, 406, 419, 425, 454, 462, 482, 485, 539, 563, 572, 578], "ζ = 1/2": [72, 72, 90, 90, 114, 114, 134, 134, 140, 140, 152, 152, 172, 172, 198, 198, 210, 210, 235, 235, 256, 256, 266, 266, 275, 275, 301, 301, 309, 309, 324, 324, 352, 352, 397, 397, 411, 411, 416, 416, 459, 459, 485, 485, 560, 560, 569, 569]}}, "density_of_states": {"bin_width_cm-1": 40, "percent_of_modes": [0, 4, 8, 12, 8, 9, 12, 7, 9, 5, 8, 4, 4, 4, 4]}, "mean_frequency_cm-1": 287, "mean_frequency_by_element_cm-1": {"Na": 204, "Bi": 150, "O": 382}, "debye_temperature_of_the_mean_frequency_K": 550, "widest_gap_cm-1": 0, "zero_point_energy_meV_per_atom": 53.3, "vibrational_free_energy_meV_per_atom": {"50 K": 53, "100 K": 51, "200 K": 40, "298 K": 21, "600 K": -77, "1000 K": -265}, "vibrational_entropy_J_per_K_mol_atoms": {"50 K": 1.5, "100 K": 5.7, "200 K": 15.1, "298 K": 22.8, "600 K": 38.6, "1000 K": 50.9}, "isochoric_heat_capacity_J_per_K_mol_atoms": {"50 K": 3.4, "100 K": 9.5, "200 K": 17.5, "298 K": 20.9, "600 K": 23.8, "1000 K": 24.5}, "isochoric_specific_heat_at_298_K_J_per_g_K": 0.488, "mean_on_site_force_constant_N_per_m": {"Na": 64, "Bi": 449, "O": 151}, "rms_displacement_along_one_axis_at_298_K_Å": {"Na": 0.113, "Bi": 0.067, "O": 0.086}, "rms_displacement_along_one_axis_at_0_K_Å": {"Na": 0.065, "Bi": 0.028, "O": 0.057}, "rms_displacement_by_axis_at_298_K_Å": {"Na": {"a": 0.112, "b": 0.113, "c": 0.114}, "Bi": {"a": 0.073, "b": 0.066, "c": 0.062}, "O": {"a": 0.087, "b": 0.085, "c": 0.086}}}, "structure": {"cell": {"a": 5.839, "b": 6.676, "c": 5.652, "beta": 109.81}, "sites": [["Na", "2e", 0, 0.1023, 0.25], ["Na", "2e", 0, 0.6292, 0.25], ["Na", "2f", 0.5, 0.8816, 0.25], ["Bi", "2f", 0.5, 0.363, 0.25], ["O", "4g", 0.2646, 0.1538, 0.0315], ["O", "4g", 0.2913, 0.3989, 0.5012]], "relaxed_in": "r²SCAN", "starting_structure": "a measured one from the Crystallography Open Database"}, "ground_state": {"method": "r²SCAN", "program": "dft", "energy_above_hull_meV_per_atom": 0, "magnetic_order": "none"}, "notes_on_the_results": {"notes": ["The zone's boundary is listed only where a wave doubles the cell. The softest mode there has 73% of its kinetic energy on Bi and 18% on O.", "The spectrum has no gap wider than 6 cm⁻¹.", "The remaining notes are on the crystal's structure and ground state.", "Learned potentials relaxed some other structures of this formula and put them higher, and DFT didn't calculate them, so one may still be lower."]}, "run_times": {"this_property": ["r²SCAN single point (16 atoms, 128 k-points): 17 s on 4 vCPUs (AMD EPYC).", "r²SCAN single point, 114 runs: from 9 s (16 atoms, 128 k-points) to 36 s (32 atoms, 64 k-points) on 16 vCPUs, summing to 38 min.", "r²SCAN DFPT permittivity and Born charges with their ground state (16 atoms, 72 k-points, further k-points of its own for the field's response): 43 s on 16 vCPUs (AMD EPYC).", "phonopy, phonon spectrum and thermal properties from given force constants (16 atoms): 5 s on 4 vCPUs (AMD EPYC).", "phonopy, phonon density of states from given force constants (16 atoms): 3 s on 4 vCPUs (AMD EPYC).", "phonopy, phonon dispersion from given force constants (16 atoms): 1 s on 4 vCPUs (AMD EPYC).", "Together these used 10 vCPU-hours."]}}